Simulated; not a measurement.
{"formula": "C6H12F6O8S4Sr", "space_group": "C2/c", "property": "refractive index and optical absorption", "method": {"name": "r²SCAN+rVV10 by independent particles, moved to HSE06's gap, without excitons, local fields, phonons or spin–orbit coupling", "program": "dft", "known_error": "In our tests on 54 crystals with direct gaps over 1.2 eV, it missed the refractive index measured below the gap by 3% on average, while Abbe numbers were about a quarter too high, and absorption near the edge was often only half the measured."}, "notes": ["Local fields would lower the index and the absorption most for light polarised perpendicular to its chains.", "The onsets share the error of HSE06's gap. In our tests on 19 crystals other than halides to which it gave over 6 eV, HSE06 missed the measured gap, mostly an edge of absorption, by 0.65 eV on average, and was usually too narrow.", "Coordinates of k are in the reciprocal axes of the conventional cell.", "The remaining notes are on the crystal's structure and ground state.", "The gap in r²SCAN+rVV10 is typically 20 to 30% too narrow, by our tests."], "caution": "The crystal's structure or ground state is in some doubt; see the notes after the results.", "structure": {"cell": {"a": 19.168, "b": 11.027, "c": 8.392, "beta": 112.03}, "sites": [["Sr", "4e", 0, 0.0114, 0.25], ["H", "8f", 0.092, 0.3111, 0.6635], ["H", "8f", 0.1077, 0.2889, 0.4676], ["H", "8f", 0.1816, 0.1163, 0.4138], ["H", "8f", 0.1843, 0.3338, 0.6628], ["H", "8f", 0.2243, 0.0026, 0.0664], ["H", "8f", 0.2379, 0.3521, 0.3957], ["C", "8f", 0.1036, 0.388, 0.0491], ["C", "8f", 0.1321, 0.2825, 0.6075], ["C", "8f", 0.2111, 0.0937, 0.549], ["O", "8f", 0.063, 0.1999, 0.1807], ["O", "8f", 0.073, 0.1781, 0.8995], ["O", "8f", 0.0795, 0.059, 0.5741], ["O", "8f", 0.187, 0.1956, 0.1605], ["S", "8f", 0.1075, 0.2213, 0.0756], ["S", "8f", 0.1534, 0.1274, 0.6678], ["F", "8f", 0.0385, 0.4229, 0.9293], ["F", "8f", 0.1113, 0.4422, 0.1975], ["F", "8f", 0.1595, 0.4259, 1.0025]], "relaxed_in": "r²SCAN+rVV10", "starting_structure": "a measured one from the Crystallography Open Database"}, "values": {"refractive_index_at_long_wavelengths": 1.57, "electronic_permittivity": 2.45, "refractive_index_at_589_nm": 1.58, "refractive_index_at_589_nm_by_polarisation": {"nearly perpendicular to the ab plane": 1.56, "along b": 1.57, "at 5° from a": 1.6}, "birefringence_at_long_wavelengths": 0.038, "birefringence_at_589_nm": 0.04, "abbe_number": 67, "onset_of_direct_absorption_at_1_per_μm_eV": 6.96, "onset_above_band_gap_eV": 0.05, "onset_of_direct_absorption_at_10_per_μm_eV": 7.0, "direct_absorption_at_589_nm_per_μm": 0, "efficiency_of_an_ideal_solar_cell_0.5_μm_thick_by_direct_absorption_percent": 0.0}, "ground_state": {"method": "r²SCAN+rVV10", "program": "dft", "energy_above_hull_meV_per_atom": 265, "magnetic_order": "none"}, "notes_on_the_results": {"notes": ["Every transition is moved up by 1.16 eV, which makes the least direct gap 6.91 eV, as in HSE06. That is also its band gap.", "The transition across r²SCAN+rVV10's least direct gap, at the zone-boundary point k = (1, 0, 0), is forbidden or nearly so: its Kane energy 2|p|²/m is under 0.01 eV. The first transition at that point whose mean Kane energy is 1 eV or more lies 1.24 eV higher. But absorption is strong just above that gap, so the transition across the least direct gap doesn't describe the edge.", "The polarisations' onsets lie close together: their spread, from where one reaches 1 per μm to where all do, is 0.03 eV.", "Up to 14 eV, the mean ε₂, smoothed by 0.1 eV, has peaks of 0.58 at 8.0 eV, 3.2 at 10.8 eV and 2.8 at 13.4 eV.", "The remaining notes are on the crystal's structure and ground state.", "The crystal's relaxation moved far from the starting structure.", "Its volume ends 8% smaller than in the measured structure from which it began. The calculation leaves out thermal and zero-point expansion."]}, "run_times": {"this_property": ["HSE06 single point with band energies (74 atoms, 9 k-points, bands at 5 k-points): 42 s on 32 vCPUs (AMD EPYC).", "r²SCAN+rVV10 single point with independent-particle optics (74 atoms, 24 k-points, 12-point k-mesh for the optics, 372 bands, k·p interpolation between the k-points): 62 s on 16 vCPUs (AMD EPYC).", "r²SCAN+rVV10 single point with independent-particle optics (74 atoms, 24 k-points, 1 k-point for the optics, 145 empty bands): 61 s on 16 vCPUs (AMD EPYC).", "Together these used 55 vCPU-minutes."]}}